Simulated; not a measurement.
{"formula": "Fe5Rh2Pd2", "space_group": "C2/m", "property": "Bader charges", "method": {"name": "r²SCAN, with Bader's analysis of the density", "program": "our DFT code", "known_error": "In our tests on over 100 crystals, our DFT code's and VASP's mean charges of an element differed by 0.01 e in the median, and by about 0.3 e at most, in perchlorates, where our DFT code's match a calculation with all the electrons."}, "notes": ["Sites are numbered by element in the order of the structure's list, and are given only where an element's atoms differ by 0.05 e or more.", "A Bader charge is not an oxidation state: in a salt it's usually smaller, and in an alloy it also counts how the atoms share the space.", "Our own script averages the atoms' charges, and gives any maximum of the density on a bond between two like atoms of a non-metal or metalloid to those atoms.", "Electrons between the atoms, as in an electride, count as an atom's unless the density has a maximum there.", "The remaining notes are on the crystal's structure and ground state.", "r²SCAN puts the magnetic metals Cr, Fe and Co too low in energy beside many of their compounds, so one that has been made can seem unstable, most of all where that element is among its competing phases.", "r²SCAN can give a metal moments that are too large, or that the real one lacks, and can choose the wrong order."], "caution": "The crystal's structure or ground state is in some doubt; see the notes after the results.", "structure": {"cell": {"a": 22.688, "b": 4.056, "c": 2.647, "beta": 98.5}, "sites": [["Fe", "2a", 0, 0, 0], ["Fe", "4i", 0.222, 0, 1.1242], ["Fe", "4i", 0.4482, 0, 0.6082], ["Rh", "4i", 0.3273, 0, 0.5781], ["Pd", "4i", 0.1069, 0, 0.8351]], "relaxed_in": "r²SCAN", "starting_structure": "a calculated one from the Alexandria database"}, "values": {"mean_charges_e": {"Fe": 0.37, "Rh": -0.46, "Pd": -0.48}, "charges_of_unlike_sites_e": {"Fe1": 0.23, "Fe2": 0.49, "Fe3": 0.33}, "mean_basin_volumes_Å3": {"Fe": 11.3, "Rh": 16.0, "Pd": 15.9}}, "ground_state": {"method": "r²SCAN", "program": "our DFT code", "energy_above_hull_meV_per_atom": 136, "magnetic_order": "ferromagnetic"}, "notes_on_the_results": {"notes": ["The remaining notes are on the crystal's structure and ground state.", "The ground state leaves out spin–orbit coupling, which is strong on Rh, and can change or remove the moments, and with them the order and any gap."]}, "run_times": {"this_property": ["Our DFT code, r²SCAN single point with Bader charges (9 atoms, 800 k-points, spin-polarised): 56 s on 16 vCPUs (AMD EPYC)."]}}